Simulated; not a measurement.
{"formula": "Al2SiO5", "space_group": "Pnnm", "property": "a calculation that gave no result", "of": {"calculation": "a search for hops corrected by DFT", "settings": {"ion": "Al", "by": "vacancy", "directions": 1}}, "method": {"name": "a search for hops corrected by DFT, for the crystal as relaxed in r²SCAN", "program": "UPET 0.3.1, and the DFT code"}, "notes": ["The remaining notes are on the crystal's structure and ground state.", "The gap in r²SCAN is typically 20 to 30% too narrow, by our tests."], "structure": {"cell": {"a": 7.791, "b": 7.897, "c": 5.558}, "sites": [["Al", "4e", 0, 0, 0.2418], ["Al", "4g", 0.1297, 0.3612, 0], ["Si", "4g", 0.2462, 0.7484, 0], ["O", "4g", 0.0773, 0.1371, 0], ["O", "4g", 0.1029, 0.5999, 0], ["O", "4g", 0.4247, 0.6376, 0], ["O", "8h", 0.2298, 0.8666, 0.2396]], "relaxed_in": "r²SCAN", "starting_structure": "a measured one from the Crystallography Open Database"}, "ground_state": {"method": "r²SCAN", "program": "dft", "energy_above_hull_meV_per_atom": 0, "magnetic_order": "none"}, "notes_on_the_results": {"notes": ["No barrier is given for Al by vacancies, since DFT didn't settle the saddle in 10 steps from the learned potential's structure. The search ran in the learned potential PET-OMat, in a supercell of 64 atoms that repeats every 9.6 Å, with the crystal's lattice held. The vacancy is made by removing Al³⁺, against a uniform background charge. A real vacancy may take a lower charge than that. As the potential relaxes it in this supercell, without DFT, the vacancy is lowest at Al1. It is 0.36 eV higher at Al2. In r²SCAN, Al1 is the lowest, and Al2 is 1.17 eV higher. Energies are counted from the vacancy's lowest form, and the potential's values, in the same supercell, are in brackets. Those values and all of the potential's other figures below come from structures that the potential relaxed and DFT didn't. The vacancy's hops calculated in r²SCAN are one from Al1 to Al1, of 2.69 Å along c, with its saddle at 1.79 eV (2.43); one from Al1 to Al1, of 2.87 Å along c, at 2.55 eV (2.00). DFT's steps broke off before they had settled the saddle at 1.79 eV, so that energy is only the last step's, and is no result. The potential's own energies, on structures that it relaxed and DFT didn't, give 2.43 eV in this supercell. DFT has no energy for the saddle that limits the path, so none of its figures counts as a value. Within one search, any second potential only recalculates the energies, with no atom moved, and its figures aren't given here."]}, "run_times": {"this_calculation": ["The learned potential PET-MAD, relaxations and nudged elastic bands for a vacancy's hops, then single points of the smaller cell in PET-OMat (63 atoms, at least 2 paths, minima and saddles relaxed again with 319 atoms): 18 min on 16 vCPUs (AMD EPYC).", "The learned potential PET-OMat, relaxations and nudged elastic bands for a vacancy's hops, then single points of the smaller cell in PET-MAD (63 atoms, at least 5 paths, minima and saddles relaxed again with 319 atoms): 13 min on 16 vCPUs (AMD EPYC).", "The learned potential PET-OMat, finite-difference Hessian to precondition DFT's steps, 4 runs (63 atoms): 49 to 50 s each on 4 vCPUs (AMD EPYC), summing to 3.3 min.", "r²SCAN single point, 34 runs (63 atoms, 1 k-point, charged cell): 10 to 15 s each on 4 vCPUs (AMD EPYC), summing to 6.6 min.", "Together these used 8.8 vCPU-hours."]}}